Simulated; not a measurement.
{"material": "amorphous Ge₃₀Sb₁₃As₁₂Te₄₅", "nominal_atomic_percent": {"As": 12.0, "Ge": 30.0, "Sb": 13.0, "Te": 45.0}, "how_its_cells_were_made": "A learned potential (a NEP) cooled 6 melts of about 100 atoms (starting temperature 1200 K) at 0.7 to 2.1 K/ps, under 0.3 GPa, and another, PET-MAD, annealed them. VASP, in r²SCAN+rVV10 without spin, then relaxed each glass's atoms and volume at 0 K. The melts were cooled under a load, which was chosen to bring six trial glasses near their measured densities. So fast a quench leaves more disorder than a real glass has, and the composition may really crystallise or unmix.", "cells": 6, "density": {"method": "The volume that VASP's r²SCAN+rVV10 gave after the learned potential's quench.", "known_error": "It was about 4% under the measured density in 32 chalcogenide glasses and films.", "g_per_cm3": 5.51}, "thermal_conductivity": {"method": "Calculated by the harmonic theory of Allen and Feldman, in r²SCAN+rVV10 without spin, by our plane-wave PAW DFT code. That relaxed each cell's atoms again at its volume, to 0.003 eV/Å, and found its force constants by perturbation theory, at 300 eV and Γ. They were interpolated to 4×4×4 wavevectors, with the long-ranged forces of the Born charges. Those forces are left out in cells 1, 3 and 5, where the filled and empty levels at that k-point, which may be a defect's, lie within 0.5 eV, and the levels there are smeared by 0.05 eV. A mode's diffusivity sums its couplings to the others by the heat flux, and we gave that sum's delta function a Gaussian's standard deviation of 0.31 to 0.34 meV, which is four spacings of the lower half of the modes. The modes have Bose–Einstein statistics, and the structure is frozen at every temperature. Anharmonicity, the long free paths of sound waves, any electrons' heat and a film's interfaces are left out.", "known_error": "It usually reads low, and it failed its check on changes. For about 35 chalcogenide glasses and films at room temperature, it gave a median of about 0.75 of the measured value, and 0.6 to 1.15 for eight in ten. Most bulk selenides read about 0.7, as did Ge₂Sb₂Te₅, the best-measured film, while one laboratory's films and two Te-rich glasses mostly read high. It followed the changes among bulk Ge–Ga–Se glasses, but among like tellurides it did worse than assuming none. Other temperatures are unchecked, and many such glasses soften or crystallise below 600 K.", "numerical_tests": "In tests on about ten chalcogenide cells, another k-point moved the value at 300 K by up to 4%, and the recommended 500 eV by about 1% at most. Leaving out the Born charges' forces lowered it by 2 to 6%. VASP's force constants, with our own sum, gave 7% more in one cell. Twice the atoms moved GeSe₂'s by −1 ± 3%.", "cautions": ["Some of these results are doubtful; see the notes after them."], "at_300_k_w_per_m_k": 0.153, "its_standard_error_over_the_cells": 0.006, "by_cell_at_300_k_w_per_m_k": {"1": 0.161, "2": 0.156, "3": 0.159, "4": 0.153, "5": 0.162, "6": 0.125}, "thermal_diffusivity_at_300_k_mm2_per_s": 0.119, "by_temperature_w_per_m_k": {"100 K": 0.142, "150 K": 0.148, "200 K": 0.151, "250 K": 0.152, "300 K": 0.153, "400 K": 0.153, "500 K": 0.154, "600 K": 0.154}, "notes_on_the_results": {"cautions": ["In cell 3, some interpolated modes away from Γ are imaginary, and are left out."]}}, "minimum_thermal_conductivity": {"method": "Cahill and Pohl's formula, for comparison, with the speeds of sound from Voigt's averages of VASP's r²SCAN+rVV10 elastic constants. For those a learned potential proposed how the ions follow a strain.", "known_error": "It reads high. For about 35 chalcogenides, the value at 300 K was a median 1.3 times the measured one, and 1.1 to 2.1 for eight in ten. Such cells' Young's moduli average about 14% under the measured ones, so the speeds are probably a little low.", "longitudinal_and_transverse_speeds_km_per_s": [2.48, 1.38], "at_300_k_w_per_m_k": 0.29, "at_high_temperature_w_per_m_k": 0.29}, "thermodynamics": {"method": "Our harmonic sums over the same r²SCAN+rVV10 modes of our DFT code, at constant volume.", "known_error": "They weren't checked against measurements. They leave out anharmonicity, expansion, the glass transition and the configurational entropy.", "heat_capacity_j_per_g_k": {"100 K": 0.186, "150 K": 0.212, "200 K": 0.223, "250 K": 0.229, "300 K": 0.232, "400 K": 0.235, "500 K": 0.237, "600 K": 0.238}, "vibrational_entropy_at_300_k_j_per_k_and_mole_of_atoms": 45.4, "zero_point_energy_mev_per_atom": 21.4}, "vibrations": {"method": "Our sums over the same harmonic r²SCAN+rVV10 modes and Allen–Feldman diffusivities of our DFT code, with the cells pooled. A participation ratio is 1 where all atoms share a mode's energy equally.", "known_error": "They weren't checked against measurements. In four cells of various glasses, VASP's wavenumbers agreed within about 5 cm⁻¹ (root mean square). So small a cell describes the lowest band poorly, and overstates a localised mode's participation ratio.", "columns": ["per cent of the modes", "their mean diffusivity in mm²/s", "per cent of the conductivity at 300 K", "their mean participation ratio at Γ", "per cent of the infrared intensity at Γ, by the Born charges of cells 2, 4 and 6"], "by_wavenumber_per_cm": {"0 to 20": [2.3, 0.573, 11.5, 0.32, 0.5], "20 to 40": [9.9, 0.298, 25.5, 0.44, 4.3], "40 to 60": [14.3, 0.202, 25.0, 0.45, 6.7], "60 to 80": [14.4, 0.15, 18.5, 0.46, 10.2], "80 to 100": [10.0, 0.099, 8.5, 0.36, 9.0], "100 to 120": [5.5, 0.048, 2.3, 0.2, 8.8], "120 to 140": [6.9, 0.043, 2.5, 0.21, 15.9], "140 to 160": [8.4, 0.035, 2.5, 0.19, 13.0], "160 to 180": [7.2, 0.024, 1.4, 0.14, 9.0], "180 to 200": [6.1, 0.016, 0.8, 0.11, 6.4], "200 to 220": [5.5, 0.019, 0.8, 0.11, 7.4], "220 to 240": [5.2, 0.012, 0.5, 0.08, 4.3], "240 to 260": [3.1, 0.006, 0.1, 0.06, 3.8], "260 to 280": [0.9, 0.002, 0.0, 0.04, 0.8]}}, "dielectric_response": {"method": "Perturbation theory in r²SCAN+rVV10 by our DFT code, on one shifted k-point, with the ions' part from the harmonic modes at Γ. One soft mode can dominate that part in a cell, so these are medians over cells 2, 4 and 6.", "known_error": "These weren't checked against measurements, and defect levels in a quenched cell's gap can inflate them. In 99 chalcogenide cells the electronic constant was a median 6% above that of a method in VASP, and the static one 9%. In cells 2, 4 and 6, the program warned that the k-points may be too few for this response.", "electronic_dielectric_constant": 19.7, "static_dielectric_constant": 35.1, "mean_born_charges_e": {"As": -0.49, "Ge": 1.76, "Sb": 2.61, "Te": -1.89}}, "notes_on_the_results": {"remarks": ["1 of the 6 melts showed Bragg peaks at first, and ended amorphous only when cooled again, faster."]}, "run_times": ["r²SCAN+rVV10 relaxation, perturbation theory and Allen–Feldman sums in our DFT code, 3 runs (97 atoms): 676 to 964 s each on 16 vCPUs (AMD EPYC).", "r²SCAN+rVV10 relaxation, perturbation theory with a field and Allen–Feldman sums in our DFT code, 3 runs (103 atoms): 2,938 to 3,215 s each on 16 vCPUs (AMD EPYC)."]}